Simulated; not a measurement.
{"formula": "Na2Mg(SO3)2·2H2O", "space_group": "P-1", "property": "band gap", "method": {"name": "HSE06, without phonons or spin–orbit coupling, but for the values that name the coupling", "program": "dft"}, "notes": ["Coordinates of k are in the reciprocal axes of the conventional cell."], "structure": {"cell": {"a": 5.164, "b": 5.786, "c": 7.448, "alpha": 103.07, "beta": 109.42, "gamma": 106.35}, "sites": [["Na", "2i", 0.1571, 0.4933, 0.8228], ["Mg", "1a", 0, 0, 0], ["H", "2i", 0.2295, 0.2624, 0.3961], ["H", "2i", 0.3562, 0.4585, 0.2999], ["S", "2i", 0.424, 0.0962, 0.7572], ["O", "2i", 0.1792, 0.307, 0.2719], ["O", "2i", 0.2333, 0.7986, 0.14], ["O", "2i", 0.3434, 0.185, 0.9359], ["O", "2i", 0.3553, 0.2723, 0.6376]], "relaxed_in": "r²SCAN+rVV10", "starting_structure": "a calculated one from the Materials Project"}, "values": {"band_gap_eV": 6.64, "gap_type": "indirect, but nearly direct", "valence_top_at": "zone-boundary point k = (0, 0, 0.5)", "conduction_bottom_at": "zone-boundary point k = (0, 0.5, 0)", "least_direct_gap_eV": 6.66, "least_direct_gap_at": "zone-boundary point k = (0, 0.5, 0)", "band_gap_with_spin_orbit_eV": 6.64}, "ground_state": {"method": "r²SCAN+rVV10", "program": "dft", "energy_above_hull_meV_per_atom": 55, "band_gap_eV": 5.54, "magnetic_order": "none"}, "notes_on_the_results": {"notes": ["Spin–orbit coupling doesn't change the gap in r²SCAN on this structure, and so is taken not to change HSE06's."], "on_the_method": {"known_error": "In our tests on 19 crystals other than halides to which it gave over 6 eV, HSE06 missed the measured gap, mostly an edge of absorption, by 0.65 eV on average, and was usually too narrow."}}, "run_times": {"this_property": ["HSE06 single point with band energies (17 atoms, 36 k-points, bands at 9 k-points): 15 s on 16 vCPUs (AMD EPYC).", "r²SCAN single point (17 atoms, 60 k-points): 11 s on 4 vCPUs (AMD EPYC).", "r²SCAN single point (17 atoms, 210 k-points): 13 s on 16 vCPUs (AMD EPYC).", "r²SCAN single point with band energies, 2 runs (17 atoms, 60 k-points): 6 s (bands at 53 k-points) and 12 s (bands at 191 k-points) on 16 vCPUs (AMD EPYC).", "r²SCAN+SOC single point with band energies (17 atoms, 60 k-points, with a search for the band edges over many further k-points): 11 s on 16 vCPUs (AMD EPYC).", "Together these used 16 vCPU-minutes.", "Of these, the runs added for a study of the band edges with spin–orbit coupling (methods run: r²SCAN, r²SCAN+SOC) used 12 vCPU-minutes.", "A calculation may also rest on runs that weren't added for it."]}}